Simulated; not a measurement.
{"formula": "MgH2", "space_group": "P4_2/mnm", "property": "the gap in a hybrid that is tuned to an exact condition in this crystal", "method": {"name": "an optimally tuned hybrid, starting from the crystal as relaxed in r²SCAN", "program": "Our DFT code; Quantum ESPRESSO 7.5 and the patched development version 8.0dev_s227 for the tuning; Wannier90 4.0.3", "run_in": "an optimally tuned hybrid", "in_general": "It is a PBE-based variant of Wing et al.'s hybrid (arXiv:2012.03278). Exact exchange has a share 1/ε∞ at long range. At short range it is tuned until removing an electron from a valence Wannier function costs its level's depth. Elements beyond Ni bring spin–orbit coupling. On 16 simple solids' measured cells, ours missed measured gaps by 0.13 eV on average, 0.4 at worst, allowing for omitted zero-point motion. Quantum ESPRESSO gives the energies, Wannier90 the function, pydefect the images' term and our DFT code the bands. Our own scripts find the share and the function's level and spread, and take spin–orbit coupling and off-mesh edges from a simpler hybrid.", "caveats": ["With r²SCAN's permittivity in place of a hybrid's, this version's gaps lay 0.1 eV under the published method's on average in 16 solids, and 0.3 eV under at most."]}, "notes": ["The crystal as relaxed in r²SCAN was calculated, with no atom moved, in a hybrid based on PBE whose share of exact exchange changes smoothly with the distance between electrons, from one value to another, and is half-way at 1.3 Å. That distance, set by a range parameter of 0.2 per bohr, is held fixed. Quantum ESPRESSO and Wannier90 tuned the share, and our DFT code gave the bands.", "The share at short range was tuned on a Wannier function of the topmost isolated valence bands (2 per formula unit), the one whose mean level was highest in a first trial. Its centre is at H, and its spread is 1.24 Å².", "This is the gap of a rigid lattice. Zero-point motion narrows MgO's by 0.5 eV and LiF's by 1.2 (Miglio et al., arXiv:2011.12765; Engel et al., arXiv:2205.04265)."], "structure": {"cell": {"a": 4.484, "c": 2.997}, "sites": [["Mg", "2a", 0, 0, 0], ["H", "4f", 0.3047, 0.3047, 0]], "relaxed_in": "r²SCAN", "starting_structure": "a measured one from the Crystallography Open Database"}, "values": {"band_gap_by_the_optimally_tuned_hybrid_in_eV": 6.31, "excess_of_the_least_direct_gap_over_the_band_gap_by_the_optimally_tuned_hybrid_in_eV": 1.0, "tuned_share_of_exact_exchange_at_short_range_in_%": 45.3, "spread_of_the_Wannier_function_that_it's_tuned_on_in_Å²": 1.24}, "notes_on_the_results": {"notes": ["At long range the share is 27.5%, the inverse of the electronic permittivity, which by perturbation theory in r²SCAN is 3.63, the mean of the principal values 3.62, 3.62 and 3.65.", "In exact theory, taking an electron out of the highest filled level costs just that level's depth. A solid's bands are too spread out to show whether a hybrid obeys this, so it is asked of the function. In a cell of 48 atoms, with 0.73 eV added for the hole's periodic images, taking the electron out cost 0.37 eV more than the depth at a share of 31%, and 0.08 eV more than the depth at a share of 42%. A straight line through those gives the tuned share, 45.3%. An error of a tenth in the images' term would move that by 2.8 points.", "Band gap in the tuned hybrid, without spin–orbit coupling: 6.31 eV, indirect, from a point near k = (0.14, 0.14, 0.04) to a point near k = (0.4, 0.4, 0.5). The least direct gap is 7.32 eV, at a point near k = (0.36, 0.36, 0.5). Here k is in the reciprocal axes of the conventional cell."]}, "run_times": {"this_calculation": ["Our DFT code, r²SCAN DFPT permittivity and Born charges with their ground state (6 atoms, 144 k-points, 288-point k-mesh for the field's response in a reduced basis): 14 s on 4 vCPUs (AMD EPYC).", "pydefect, image-charge correction: 1 s on 4 vCPUs (Intel Xeon).", "Our DFT code, PBE-based global hybrid single point with band energies (6 atoms, 108 k-points, bands at 6 k-points): 6 s on 16 vCPUs (AMD EPYC).", "Our DFT code, range-separated hybrid single point (6 atoms, 108 k-points): 3 s on 16 vCPUs (AMD EPYC)."]}}